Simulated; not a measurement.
{"formula": "Cu2Te2O5Cl2", "space_group": "P-4", "property": "Raman spectrum", "method": {"name": "harmonic modes at Γ, from force constants by displacements in r²SCAN", "program": "The DFT code, with our own scripts for the modes and their symmetries", "known_error": "In our tests on 11 magnets with a gap, ten of them with a U, half of 62 measured Raman lines were met within 1.2%, and nine in ten within 3.8%."}, "notes": ["Only a few kinds of bond are examined in naming a mode's motion, so it may also stretch others.", "At third order the DFT code takes a magnet only in a GGA without a U, whose gap is usually far too narrow, and the response may then be several times too large.", "Scattering by magnons is left out.", "The values leave out spin–orbit coupling.", "The remaining notes are on the crystal's structure and ground state.", "r²SCAN can choose the wrong magnetic order, or give one to a crystal that really has none."], "caution": "The crystal's structure or ground state is in some doubt; see the notes after the results.", "values": {"lines_allowed_by_symmetry": 47, "strongest_line_cm-1": null, "strongest_line_percent_of_area": null, "strongest_line_efficiency_1e-9_per_cm_per_sr": null, "total_efficiency_1e-9_per_cm_per_sr": null, "lines": [{"frequency_cm-1": 53, "symmetry": "A", "kinetic_energy_and_motion": "Cl 59%, Cu 23%"}, {"frequency_cm-1": 62, "symmetry": "E", "kinetic_energy_and_motion": "Te 57%, Cl 17%, Cu 16%"}, {"frequency_cm-1": 77, "symmetry": "B", "kinetic_energy_and_motion": "Cl 45%, O 29%, Cu 15%"}, {"frequency_cm-1": 78, "symmetry": "E", "kinetic_energy_and_motion": "Cl 62%, Te 23%"}, {"frequency_cm-1": 85, "symmetry": "B", "kinetic_energy_and_motion": "Cl 52%, Cu 38%"}, {"frequency_cm-1": 88, "symmetry": "A", "kinetic_energy_and_motion": "Te 40%, Cl 26%, O 17%"}, {"frequency_cm-1": 88, "symmetry": "E", "kinetic_energy_and_motion": "Te 30%, Cl 28%, Cu 25%"}, {"frequency_cm-1": 93, "symmetry": "B", "kinetic_energy_and_motion": "Te 51%, Cu 26%"}, {"frequency_cm-1": 105, "symmetry": "A", "kinetic_energy_and_motion": "Cu 58%, Cl 21%"}, {"frequency_cm-1": 119, "symmetry": "E", "kinetic_energy_and_motion": "Cu 38%, Cl 36%, Te 20%"}, {"frequency_cm-1": 120, "symmetry": "A", "kinetic_energy_and_motion": "Te 43%, Cu 24%, O 19%"}, {"frequency_cm-1": 126, "symmetry": "B", "kinetic_energy_and_motion": "Cl 71%"}, {"frequency_cm-1": 126, "symmetry": "A", "kinetic_energy_and_motion": "Cl 76%"}, {"frequency_cm-1": 131, "symmetry": "E", "kinetic_energy_and_motion": "Cl 39%, Te 30%, Cu 24%"}, {"frequency_cm-1": 151, "symmetry": "B", "kinetic_energy_and_motion": "Te 42%, O 26%, Cu 20%"}, {"frequency_cm-1": 157, "symmetry": "A", "kinetic_energy_and_motion": "Te 63%, Cu 21%"}, {"frequency_cm-1": 158, "symmetry": "E", "kinetic_energy_and_motion": "Te 29%, Cu 25%, Cl 24%"}, {"frequency_cm-1": 169, "symmetry": "B", "kinetic_energy_and_motion": "Te 32%, Cu 31%, Cl 30%"}, {"frequency_cm-1": 181, "symmetry": "A", "kinetic_energy_and_motion": "Te 52%, Cu 23%"}, {"frequency_cm-1": 183, "symmetry": "E", "kinetic_energy_and_motion": "O 61%"}, {"frequency_cm-1": 209, "symmetry": "E", "kinetic_energy_and_motion": "O 52%, Cu 27%"}, {"frequency_cm-1": 218, "symmetry": "A", "kinetic_energy_and_motion": "O 46%, Cu 32%"}, {"frequency_cm-1": 219, "symmetry": "B", "kinetic_energy_and_motion": "Cu 44%, O 27%, Te 20%"}, {"frequency_cm-1": 250, "symmetry": "B", "kinetic_energy_and_motion": "O 57%, Te 33%"}, {"frequency_cm-1": 260, "symmetry": "E", "kinetic_energy_and_motion": "O 79%"}, {"frequency_cm-1": 277, "symmetry": "A", "kinetic_energy_and_motion": "O 53%, Cu 25%"}, {"frequency_cm-1": 286, "symmetry": "A", "kinetic_energy_and_motion": "O 46%, Cl 36%"}, {"frequency_cm-1": 294, "symmetry": "B", "kinetic_energy_and_motion": "Cl 40%, O 32%, Cu 28%"}, {"frequency_cm-1": 296, "symmetry": "E", "kinetic_energy_and_motion": "Cl 43%, O 30%, Cu 23%"}, {"frequency_cm-1": 337, "symmetry": "E", "kinetic_energy_and_motion": "Cu 41%, O 38%"}, {"frequency_cm-1": 350, "symmetry": "B", "kinetic_energy_and_motion": "O 47%, Cu 32%"}, {"frequency_cm-1": 356, "symmetry": "A", "kinetic_energy_and_motion": "Cu 45%, O 33%, Cl 16%"}, {"frequency_cm-1": 414, "symmetry": "A", "kinetic_energy_and_motion": "O 89%"}, {"frequency_cm-1": 438, "symmetry": "B", "kinetic_energy_and_motion": "O 84%"}, {"frequency_cm-1": 448, "symmetry": "E", "kinetic_energy_and_motion": "O 89%; stretches Cu–O"}, {"frequency_cm-1": 464, "symmetry": "A", "kinetic_energy_and_motion": "O 81%; stretches Cu–O"}, {"frequency_cm-1": 465, "symmetry": "B", "kinetic_energy_and_motion": "O 85%; stretches Cu–O"}, {"frequency_cm-1": 476, "symmetry": "E", "kinetic_energy_and_motion": "O 85%; stretches Cu–O"}, {"frequency_cm-1": 490, "symmetry": "A", "kinetic_energy_and_motion": "O 91%; stretches Cu–O"}, {"frequency_cm-1": 522, "symmetry": "B", "kinetic_energy_and_motion": "O 89%; stretches Cu–O"}, {"frequency_cm-1": 616, "symmetry": "B", "kinetic_energy_and_motion": "O 90%; stretches Te–O"}, {"frequency_cm-1": 631, "symmetry": "E", "kinetic_energy_and_motion": "O 92%; stretches Te–O"}, {"frequency_cm-1": 646, "symmetry": "E", "kinetic_energy_and_motion": "O 94%; stretches Te–O"}, {"frequency_cm-1": 662, "symmetry": "A", "kinetic_energy_and_motion": "O 92%; stretches Te–O"}, {"frequency_cm-1": 721, "symmetry": "A", "kinetic_energy_and_motion": "O 94%; stretches Te–O"}, {"frequency_cm-1": 731, "symmetry": "B", "kinetic_energy_and_motion": "O 94%; stretches Te–O"}, {"frequency_cm-1": 755, "symmetry": "E", "kinetic_energy_and_motion": "O 94%; stretches Te–O"}], "optical_modes_by_where_symmetry_allows_them": {"Raman": "16A", "Raman and infrared": "15B + 16E"}}, "structure": {"cell": {"a": 7.695, "c": 6.322}, "sites": [["Cu", "4h", 0.0419, 0.2286, 0.1543], ["Te", "4h", 0.1454, 0.3256, 0.6391], ["Cl", "4h", 0.2698, 0.4044, 0.1845], ["O", "2g", 0, 0.5, 0.7733], ["O", "4h", 0.0302, 0.7331, 0.4442], ["O", "4h", 0.0799, 0.1678, 0.8579]], "relaxed_in": "r²SCAN", "starting_structure": "a measured one from the Crystallography Open Database"}, "ground_state": {"method": "r²SCAN", "program": "dft", "energy_above_hull_meV_per_atom": 0, "magnetic_order": "antiferromagnetic"}, "notes_on_the_results": {"notes": ["The run for the Raman lines' strengths gave no result.", "A separate calculation of its harmonic spectrum, by frozen waves, found no imaginary mode at its own wavevectors.", "The remaining notes are on the crystal's structure and ground state.", "Without a U, the gap in r²SCAN of a compound with moments on an open d shell can be several times too narrow."]}, "run_times": {"this_property": ["r²SCAN finite-difference Γ-point phonons with their ground state (44 atoms, 3×3×3 k-mesh, spin-polarised): 52 min on 16 vCPUs (Intel Xeon).", "PBEsol single point (44 atoms, 16 k-points, spin-polarised): 45 s on 4 vCPUs (Intel Xeon).", "PBEsol DFPT Raman tensors and χ⁽²⁾ with their ground state, stopped by an error (44 atoms, 3×3×3 k-mesh, spin-polarised): 16 min on 16 vCPUs (AMD EPYC).", "Together these used 18 vCPU-hours."]}}